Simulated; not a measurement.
{"formula": "C14H6Cl2F4N6", "space_group": "P2_1/c", "property": "electric field gradients and quadrupole couplings", "method": {"name": "r²SCAN+rVV10", "program": "dft", "known_error": "In our tests on 74 crystals, 83 quadrupole couplings of various elements lay typically 10% from the measured ones, and within 25% four times in five, though small ones can be far off."}, "notes": ["The gradients are for atoms at rest. Vzz is the tensor's principal value of largest size. A coupling is the size of eQVzz/h, for the isotope's tabulated quadrupole moment Q (Stone, IAEA, INDC(NDS)-0833, 2021). A site's number counts its element's sites in the structure's order.", "Our tests had no ²H, and no ¹⁴N in a molecule. Where water or a CH₃, NH₃ or NH₄ group turns, a measured coupling is an average, and can be far smaller.", "The remaining notes are on the crystal's structure and ground state.", "In a crystal of molecules, the gap in r²SCAN+rVV10 was typically 35 to 45% narrower than by G₀W₀ in our tests."], "caution": "Some of these results are doubtful; see the notes after them.", "values": {"sites": {"C1": {"Vzz_1e21_V_per_m2": -2.44, "asymmetry": 0.36}, "C2": {"Vzz_1e21_V_per_m2": -0.86, "asymmetry": 0.96}, "C3": {"Vzz_1e21_V_per_m2": 3.97, "asymmetry": 0.66}, "C4": {"Vzz_1e21_V_per_m2": 2.83, "asymmetry": 0.39}, "C5": {"Vzz_1e21_V_per_m2": 2.46, "asymmetry": 0.65}, "C6": {"Vzz_1e21_V_per_m2": 3.99, "asymmetry": 0.7}, "C7": {"Vzz_1e21_V_per_m2": 1.44, "asymmetry": 0.19}, "H1": {"Vzz_1e21_V_per_m2": 2.76, "asymmetry": 0.18, "isotope": "2H", "quadrupole_coupling_size_MHz": 0.191, "highest_NQR_line_MHz": 0.151}, "H2": {"Vzz_1e21_V_per_m2": 2.69, "asymmetry": 0.08, "isotope": "2H", "quadrupole_coupling_size_MHz": 0.186, "highest_NQR_line_MHz": 0.143}, "H3": {"Vzz_1e21_V_per_m2": 2.6, "asymmetry": 0.1, "isotope": "2H", "quadrupole_coupling_size_MHz": 0.179, "highest_NQR_line_MHz": 0.139}, "N1": {"Vzz_1e21_V_per_m2": -9.31, "asymmetry": 0.17, "isotope": "14N", "quadrupole_coupling_size_MHz": 4.6, "highest_NQR_line_MHz": 3.64}, "N2": {"Vzz_1e21_V_per_m2": 5.56, "asymmetry": 0.89, "isotope": "14N", "quadrupole_coupling_size_MHz": 2.75, "highest_NQR_line_MHz": 2.67}, "N3": {"Vzz_1e21_V_per_m2": 8.09, "asymmetry": 1.0, "isotope": "14N", "quadrupole_coupling_size_MHz": 4.0, "highest_NQR_line_MHz": 3.99}, "Cl": {"Vzz_1e21_V_per_m2": 35.8, "asymmetry": 0.09, "Vzz_axis": "towards a neighbouring C", "isotope": "35Cl", "quadrupole_coupling_size_MHz": 70.7, "highest_NQR_line_MHz": 35.4}, "F1": {"Vzz_1e21_V_per_m2": 28.7, "asymmetry": 0.2}, "F2": {"Vzz_1e21_V_per_m2": 28.5, "asymmetry": 0.15}}}, "structure": {"cell": {"a": 7.088, "b": 12.457, "c": 10.626, "beta": 130.68}, "sites": [["C", "4e", 0.0326, 0.2233, 0.3751], ["C", "4e", 0.077, 0.6732, 0.0688], ["C", "4e", 0.2437, 0.0062, 0.8894], ["C", "4e", 0.2519, 0.0963, 0.68], ["C", "4e", 0.3345, 0.688, 0.2018], ["C", "4e", 0.3694, 0.5413, 0.5425], ["C", "4e", 0.3703, 0.0494, 0.8408], ["H", "4e", 0.1344, 0.6905, 0.846], ["H", "4e", 0.2262, 0.2368, 0.4365], ["H", "4e", 0.3711, 0.1066, 0.6494], ["N", "4e", 0.0219, 0.1253, 0.5794], ["N", "4e", 0.154, 0.7391, 0.7768], ["N", "4e", 0.3819, 0.7403, 0.328], ["Cl", "4e", 0.4305, 0.144, 0.2913], ["F", "4e", 0.0041, 0.5058, 0.7143], ["F", "4e", 0.2346, 0.5825, 0.5777]], "relaxed_in": "r²SCAN+rVV10", "starting_structure": "a measured one from the Crystallography Open Database"}, "ground_state": {"method": "r²SCAN+rVV10", "program": "dft", "energy_above_hull_meV_per_atom": 345, "magnetic_order": "none"}, "notes_on_the_results": {"notes": ["Among the atoms of Cl, Vzz lies along 2 different directions.", "By Löwdin's projections, Cl's p orbital along the axis of Vzz holds 1.26 electrons, and the two across it 1.93 each on average. These counts move charge from anions to cations, so they compare only between sites with like neighbours, and to about 0.03 electron. In our tests such counts followed large changes of a gradient, but not always those of about 10%.", "Where the asymmetry is near 1, Vzz's sign and axis say little.", "The remaining notes are on the crystal's structure and ground state.", "Its volume ends 6% smaller than in the measured structure from which it began. The calculation leaves out thermal and zero-point expansion."]}, "run_times": {"this_property": ["r²SCAN+rVV10 single point with electric field gradients (64 atoms, 60 k-points): 14 s on 16 vCPUs (AMD EPYC).", "r²SCAN+rVV10 single point (64 atoms, 60 k-points): 22 s on 16 vCPUs (AMD EPYC).", "Together these used 9.6 vCPU-minutes."]}}